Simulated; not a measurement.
{"formula": "Ba2Ru3O10", "space_group": "C2/m", "property": "refractive index and optical absorption", "method": {"name": "r²SCAN by independent particles, moved to HSE06's gap, without excitons, local fields, phonons or spin–orbit coupling", "program": "dft", "known_error": "We have no test on magnets, and in our tests on 54 other crystals with direct gaps over 1.2 eV, it missed the refractive index measured below the gap by 3% on average."}, "notes": ["The onsets share the error of HSE06's gap. In our one test on a magnet of a 4d or 5d metal HSE06's gap was about 2 eV wider than the measured one, and in 44 magnetic insulators of 3d metals it missed by 0.7 eV on average.", "The remaining notes are on the crystal's structure and ground state.", "r²SCAN can choose the wrong magnetic order, or give one to a crystal that really has none."], "caution": "Some of these results are doubtful; see the notes after them.", "values": {"refractive_index_at_long_wavelengths": 2.87, "electronic_permittivity": 8.23, "refractive_index_at_589_nm": 3.43, "refractive_index_at_589_nm_by_polarisation": {"nearly perpendicular to the bc plane": 2.89, "along b": 3.26, "at 6° from c": 4.11}, "birefringence_at_long_wavelengths": 0.496, "birefringence_at_589_nm": 1.222, "abbe_number": null, "onset_of_direct_absorption_at_1_per_μm_eV": 1.49, "onset_above_band_gap_eV": 0.07, "onset_of_direct_absorption_at_10_per_μm_eV": 1.95, "direct_absorption_at_589_nm_per_μm": 27, "efficiency_of_an_ideal_solar_cell_0.5_μm_thick_by_direct_absorption_percent": 30.7}, "structure": {"cell": {"a": 11.756, "b": 5.762, "c": 6.516, "beta": 104.77}, "sites": [["Ba", "4i", 0.3274, 0, 0.8476], ["Ru", "2a", 0, 0, 0], ["Ru", "4h", 0, 0.2362, 0.5], ["O", "4i", 0.1232, 0, 0.5428], ["O", "4i", 0.1584, 0, 0.088], ["O", "4i", 0.3939, 0, 0.4663], ["O", "8j", 0.0106, 0.2492, 0.8026]], "relaxed_in": "r²SCAN", "starting_structure": "a calculated one from the Open Quantum Materials Database"}, "ground_state": {"method": "r²SCAN", "program": "dft", "energy_above_hull_meV_per_atom": 61, "magnetic_order": "antiferromagnetic"}, "notes_on_the_results": {"notes": ["Every transition is moved up by 1.15 eV, which makes the least direct gap 1.42 eV, as in HSE06. That is also its band gap.", "The transition across r²SCAN's least direct gap is forbidden or nearly so: its Kane energy 2|p|²/m is under 0.01 eV. No transition at that point up to 3.0 eV higher has a mean Kane energy of 1 eV.", "Some polarisation reaches 1 per μm at 1.48 eV, and at 1.70 eV all of them do, a spread of 0.22 eV. The first polarisation lies along b and the last perpendicular to the bc plane, 90° apart.", "Up to 8 eV, the mean ε₂, smoothed, has 5 peaks, of which the lowest in energy and the most prominent are 8.3 at 2.3 eV, 8.2 at 3.0 eV, 6.9 at 3.9 eV and 4.2 at 5.5 eV.", "Light of 589 nm lies above the direct gap, so the index there is the real part of a complex one, which we haven't tested and which can change fast with the wavelength. The mean index doesn't rise from 656 nm to 486, where it is 3.55 and 2.42, so it has no Abbe number.", "Sunlight (AM1.5G) offers 32.0 mA/cm² above the band gap of 1.42 eV, of which a film 500 nm thick on a mirror, with no reflection at its front, absorbs 29.7. With only the radiative loss of a perfect absorber with that gap, a film's efficiency would be 30.7%. That is as uncertain as the absorption near the edge.", "The shift exceeds the gap that it corrects, so the strength of the absorption near the edge is uncertain. Where that absorption is strong, the index is uncertain too, even at long wavelengths. In a magnet one shift for all transitions is crude, and those within an ion's own shell, which colour many such crystals, are missing.", "HSE06 can hold up moments and open a false gap in a compound of a 4d or 5d metal that is really a metal, as many ruthenates and molybdates are.", "The remaining notes are on the crystal's structure and ground state.", "Another structure of this formula, one built by analogy with a form of Ba₂Os₃O₁₀, in space group C2/m too but with its atoms arranged differently, lies 36 meV per atom below the crystal.", "Against the structure on which the magnetic orders were first compared, the lowest one's relaxation strains the crystal by up to 3.4% and shifts atoms by up to 0.10 Å.", "Without a U, the gap in r²SCAN of a compound with moments on an open d shell can be several times too narrow.", "The ground state leaves out spin–orbit coupling, which is strong on Ru, and can change or remove the moments, and with them the order and any gap."]}, "run_times": {"this_property": ["HSE06 single point with band energies (30 atoms, 24 k-points, bands at 4 k-points, spin-polarised): 2.5 min on 16 vCPUs (AMD EPYC).", "r²SCAN single point with independent-particle optics, 2 runs (30 atoms, 120 k-points, spin-polarised): 46 s (1 k-point for the optics, 85 empty bands) and 57 min (141 empty bands) on 16 vCPUs (AMD EPYC).", "Together these used 16 vCPU-hours."]}}